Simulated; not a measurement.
{"guest": "Rh", "face": "Ti₅Si₃(0001)", "about": "Rh in place of Ti, from the face inwards. That bears on whether it gathers at the face of a growing film of Ti5Si3, or is buried in it. The face was cut from the crystal with a = 7.44, c = 5.10 Å, with Si and Ti outermost. In r²SCAN+rVV10 a thinner clean slab has a lower magnetic state, which isn't used.", "method": "Plane-wave PAW DFT in VASP 6.6.1, with its usual datasets at 450 eV. rev-vdW-DF2 made the structures, from the proposals of the learned potential PET-MAD. RPBE, BEEF-vdW and r²SCAN+rVV10 are single points on those, with all lengths scaled to each one's own lattice. The face is an ideal one, in a small cell with no other defect, and energies are electronic unless they say otherwise. The slab is Ti28Si18, 12.8 Å thick with its lowest 16 atoms held, in a cell of 0.48 nm² by 26.3 Å. Its k-mesh is 3×3 for structures and 5×5 for energies, which are extrapolated from a Gaussian smearing of 0.2 eV, and have a dipole correction. The slab's runs have no spin, and each state was tested for a magnet from one start in rev-vdW-DF2. Against rev-vdW-DF2's, lengths are +1.1% in RPBE, +0.2% in BEEF-vdW, +0.0% in r²SCAN+rVV10. The guest is counted from solid Rh, and the atom that it replaces from solid Ti, which needn't be in equilibrium with this compound.", "search": "One Ti atom was replaced in each of 4 of its planes, which belong to 2 unlike sublattices. Energies are compared within each. At each site, PET-MAD relaxed 32 starts up to 1.5 Å off the site, and DFT the lowest one or two that stayed within 2.4 Å of it and left the other atoms on theirs. Any structure in which whole planes of the film had slid was set aside, even if lower, since these values are for the unfaulted film. The guest may be lower between the atoms, on top of the face, or where a neighbour has filled the site, none of which is sought here, and nor is any barrier.", "known_errors": ["Our check against measurements, mostly quoted ones, had only lone atoms in pure metals, with no halogen and only two on a lattice site. It added the interstitials' zero-point energies. For the deepest H's energy against the enthalpy of solution in the bulk, in 14 cases (H), rev-vdW-DF2 was off by a mean 0.11 eV (24% of their mean size), and by 21% in the changes between them, which met our mark. The first figure is 42% in RPBE, 52% in BEEF-vdW and 23% in r²SCAN+rVV10. For the face's state against the deepest, beside the enthalpy of segregation, in 15 cases (C, S, Si and H), rev-vdW-DF2 was off by a mean 0.29 eV (23% of their mean size), and by 56% in the changes between them, which missed our mark. The first figure is 25% in RPBE, 25% in BEEF-vdW and 30% in r²SCAN+rVV10. Those on a lattice site were off by 0.70 eV (50%) and 0.75 eV (79%), against measurements that we had marked beforehand as weak.", "In random samples, the differences between a case's states and tops moved by a mean 0.01 eV (1% of their mean size) and at most 0.10 eV, in 174 cases, with two more k-points each way in rev-vdW-DF2. Lone atoms' formation energies then moved by a mean 0.01 eV (1% of their mean size) and at most 0.14 eV, in 171 cases. The Bader charges' grid wasn't tested.", "Our DFT code, a second code with its own datasets, differed on the energies between states and tops by a mean 0.02 eV (1% of their mean size) and at most 0.14 eV, in 122 cases, and in r²SCAN+rVV10 by a mean 0.02 eV (1% of their mean size) and at most 0.15 eV, in 122 cases. It didn't repeat the formation energies.", "On lattice sites, a larger slab moved those differences in rev-vdW-DF2 by a mean 0.11 eV (13% of their mean size) and at most 0.53 eV, in 18 cases, and the formation energies by a mean 0.09 eV (5% of their mean size) and at most 0.59 eV, in 20 cases.", "Between the atoms, a larger slab moved those differences in rev-vdW-DF2 by a mean 0.08 eV (4% of their mean size) and at most 0.37 eV, in 9 cases, and the formation energies by a mean 0.05 eV (4% of their mean size) and at most 0.20 eV, in 9 cases.", "With three times the starts, on the same potential, 1 of 119 states and 1 of 15 tops were new or over 0.05 eV lower."], "sites": [{"site_under_the_outermost_atoms_Å": 0.2, "sublattice": "A", "the_guest_lies": "in the site", "formation_energy_eV": {"rev-vdW-DF2": -0.59, "RPBE": -0.61, "BEEF-vdW": -0.63, "r²SCAN+rVV10": -0.53, "range": "0.10 eV, 17% of their mean size", "signs": "agree"}, "energy_over_that_at_5.1_Å_eV": {"rev-vdW-DF2": -0.98, "RPBE": -0.97, "BEEF-vdW": -0.98, "r²SCAN+rVV10": -1.03, "range": "0.06 eV, 6% of their mean size", "signs": "agree"}, "in_rev-vdW-DF2": {"move_off_the_site_Å": 0.24, "height_over_the_clean_face's_outermost_atoms_Å": -0.42, "nearest_neighbours_Å": {"Si": [2.41, 2.47, 2.47, 2.69], "Ti": [2.85, 2.85]}, "bader_charge_e": -1.08, "largest_move_of_a_film_atom_Å": 0.15, "it_and_its_neighbours_Å": "Rh 0.00 0.00 -0.42; Si 1.19 0.00 -2.52; Si -0.34 -2.40 0.01; Si -0.33 2.41 0.00; Si 2.68 0.00 -0.12; Ti -0.91 -1.59 -2.61; Ti -0.91 1.59 -2.61"}}, {"site_under_the_outermost_atoms_Å": 1.1, "sublattice": "B", "the_guest_lies": "in the site", "formation_energy_eV": {"rev-vdW-DF2": -0.28, "RPBE": -0.28, "BEEF-vdW": -0.28, "r²SCAN+rVV10": -0.22, "range": "0.06 eV, 23% of their mean size", "signs": "agree"}, "energy_over_that_at_3.8_Å_eV": {"rev-vdW-DF2": -0.08, "RPBE": -0.06, "BEEF-vdW": -0.08, "r²SCAN+rVV10": -0.03, "range": "0.05 eV, of values near zero", "signs": "too near zero to tell"}, "in_rev-vdW-DF2": {"move_off_the_site_Å": 0.13, "height_over_the_clean_face's_outermost_atoms_Å": -1.26, "nearest_neighbours_Å": {"Si": [2.46, 2.46, 2.46, 2.63, 2.63, 2.63], "Ti": [2.57]}, "bader_charge_e": -1.01, "largest_move_of_a_film_atom_Å": 0.21, "it_and_its_neighbours_Å": "Rh 0.00 0.00 -1.26; Si 0.75 2.07 -0.16; Si 1.42 -1.68 -0.16; Si -2.16 -0.39 -0.16; Ti 0.00 0.00 -3.83; Si -1.49 -1.75 -2.54; Si 2.26 -0.42 -2.54; Si -0.77 2.17 -2.54"}}, {"site_under_the_outermost_atoms_Å": 3.8, "sublattice": "B", "the_guest_lies": "in the site", "formation_energy_eV": {"rev-vdW-DF2": -0.2, "RPBE": -0.23, "BEEF-vdW": -0.2, "r²SCAN+rVV10": -0.19, "range": "0.04 eV, 20% of their mean size", "signs": "agree"}, "in_rev-vdW-DF2": {"move_off_the_site_Å": 0.01, "height_over_the_clean_face's_outermost_atoms_Å": -3.84, "nearest_neighbours_Å": {"Si": [2.54, 2.54, 2.54, 2.6, 2.6, 2.6], "Ti": [2.57, 2.7]}, "bader_charge_e": -1.03, "largest_move_of_a_film_atom_Å": 0.09, "it_and_its_neighbours_Å": "Rh 0.00 0.00 -3.84; Si -0.75 2.13 -2.67; Si -1.47 -1.72 -2.67; Si 2.22 -0.41 -2.67; Ti 0.00 0.00 -6.42; Si -2.24 -0.39 -5.09; Si 0.78 2.14 -5.09; Si 1.46 -1.75 -5.09; Ti 0.00 0.00 -1.14"}}, {"site_under_the_outermost_atoms_Å": 5.1, "sublattice": "A", "the_guest_lies": "in the site", "formation_energy_eV": {"rev-vdW-DF2": 0.4, "RPBE": 0.36, "BEEF-vdW": 0.35, "r²SCAN+rVV10": 0.51, "range": "0.16 eV, 40% of their mean size", "signs": "agree"}, "in_rev-vdW-DF2": {"move_off_the_site_Å": 0.19, "height_over_the_clean_face's_outermost_atoms_Å": -5.1, "nearest_neighbours_Å": {"Si": [2.5, 2.54, 2.54, 2.6, 2.7], "Ti": [3.03, 3.03]}, "bader_charge_e": -0.95, "largest_move_of_a_film_atom_Å": 0.12, "it_and_its_neighbours_Å": "Rh 0.00 0.00 -5.10; Si 2.50 0.00 -5.15; Si -0.55 -2.48 -5.16; Si -0.55 2.48 -5.16; Si 0.95 0.00 -2.68; Si 0.92 0.00 -7.63; Ti 1.72 2.18 -3.88; Ti 1.72 -2.18 -3.88"}}], "run_times": ["rev-vdW-DF2 single points on a crystal at several volumes in VASP, 3 runs (1 to 16 atoms): 361 to 1,258 s each on 16 vCPUs (AMD EPYC, Intel Xeon).", "RPBE single points on a crystal at several volumes in VASP, 3 runs (1 to 16 atoms): 28 to 595 s each on 16 vCPUs (AMD EPYC, Intel Xeon).", "BEEF-vdW single points on a crystal at several volumes in VASP, 3 runs (1 to 16 atoms): 242 to 1,285 s each on 16 vCPUs (AMD EPYC, Intel Xeon).", "r²SCAN+rVV10 single points on a crystal at several volumes in VASP, 3 runs (1 to 16 atoms): 82 to 1,272 s each on 16 vCPUs (AMD EPYC, Intel Xeon).", "a search with the learned potential PET-MAD, 5 runs (46 atoms): 35 to 57 s each on 16 vCPUs (AMD EPYC).", "rev-vdW-DF2 relaxation of a slab in VASP, with the learned potential PET-MAD choosing the steps, 6 runs (46 atoms): 518 to 915 s each on 16 vCPUs (AMD EPYC, Intel Xeon).", "rev-vdW-DF2 single point on a slab in VASP, with Bader's charges by critic2, 5 runs (46 atoms): 590 to 1,152 s each on 16 vCPUs (AMD EPYC, Intel Xeon).", "RPBE, BEEF-vdW and r²SCAN+rVV10 single points on a slab in VASP, 5 runs (46 atoms): 3,389 to 5,539 s each on 16 vCPUs (AMD EPYC).", "rev-vdW-DF2 test for spin in VASP, 5 runs (46 atoms): 1,541 to 8,481 s each on 16 vCPUs (AMD EPYC, Intel Xeon)."]}